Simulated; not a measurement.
{"formula": "Ca3AgAu4", "space_group": "P4/mmm", "property": "Mössbauer parameters", "of": {"nucleus": "197Au"}, "method": {"name": "r²SCAN", "program": "dft", "known_error": "Those of linear gold(I) were 11 to 38% too small, and those of square-planar gold(III) up to 1.9 mm/s off, most of all where the measured one is near zero."}, "notes": ["Spin–orbit coupling is left out, which can move the gradients at and beside Au. In our tests it moved some heavy elements' by next to nothing, and Bi's in Bi₂Se₃ by over half.", "Where the asymmetry is near 1, the signs and Vzz's axis say little.", "The line was fitted to shifts from −1.47 to +2.45 mm/s, so one outside that range may be further off."], "values": {"sites": {"Au": {"isomer_shift_mm_per_s": null, "quadrupole_splitting_mm_per_s": 1.32, "Vzz_1e21_V_per_m2": 10.9, "asymmetry": 0.94, "Vzz_axis": "at right angles to c"}}}, "structure": {"cell": {"a": 4.966, "c": 7.104}, "sites": [["Ca", "1a", 0, 0, 0], ["Ca", "1b", 0, 0, 0.5], ["Ca", "1c", 0.5, 0.5, 0], ["Ag", "1d", 0.5, 0.5, 0.5], ["Au", "4i", 0, 0.5, 0.2575]], "relaxed_in": "r²SCAN", "starting_structure": "a calculated one from the Alexandria database"}, "ground_state": {"method": "r²SCAN", "program": "dft", "energy_above_hull_meV_per_atom": 67, "magnetic_order": "none"}, "notes_on_the_results": {"notes": ["The parameters are for atoms at rest. Velocities are for the γ ray of 77.3 keV. The splitting has the sign of eQVzz, for the ground level's tabulated quadrupole moment Q of +547 mb (Stone, IAEA, INDC(NDS)-0833, 2021).", "At Au the isomer shift comes out as +6.19 mm/s.", "By Löwdin's projections in the DFT code, Au's d orbitals hold 9.73 electrons, and dxy + dx²−y² − (dxz + dyz)/2 − dz² is +0.02, with z along the axis of Vzz. These counts move charge from anions to cations, so they compare only between sites with like neighbours, and to about 0.03 electron. A positive imbalance makes Vzz more positive, but uneven p orbitals, which aren't counted, often outweigh it.", "The isomer shift is against a source in Pt, from the density at the nucleus by a straight line that is fitted to the measured shifts of 12 sites. It misses those by nearly a fifth of their range, so the shift isn't given as a value."]}, "run_times": {"this_property": ["r²SCAN single point with electric field gradients (8 atoms, 2,268 k-points): 83 s on 4 vCPUs (Intel Xeon).", "r²SCAN single point with electric field gradients on a coarser k-mesh as a check (8 atoms, 1,134 k-points): 53 s on 4 vCPUs (Intel Xeon).", "r²SCAN single point (8 atoms, 490 k-points): 17 s on 4 vCPUs (AMD EPYC).", "Together these used 10 vCPU-minutes."]}}